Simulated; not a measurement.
{"formula": "BeIn2S4", "space_group": "I-42m", "property": "orbital make-up of the electronic states", "method": {"name": "r²SCAN, with Löwdin's projections of the states", "program": "our DFT code", "known_error": "In our tests on 61 crystals, our DFT code and VASP agreed within 0.05 eV on a centre and 1 point on a share nine times in ten, but another choice of orbitals often changes a share by 10 to 60% of itself, and typically moves a centre by 0.1 eV, or by 0.3 for an early metal's d and 0.7 for a metal's p."}, "notes": ["Our DFT code projects the states on free atoms' orbitals, made orthogonal by Löwdin's method, and our own script averages over energy, so counts and shares are approximate.", "A shell's centre is the mean energy of the middle 80% of its filled states, over all its element's atoms, and its marks are the means around their 10% and 90% points. Its count includes its share of the bonds, so a formally empty shell has one too.", "Energies are from the valence-band top, and states are counted down to −17 eV. A shell may have gaps between its marks, so its centre is a mean and needn't be a level. Weight in a distant band can pull a mark far out, and the centre too.", "The shares of the highest filled and the lowest empty state are means over any states that are degenerate with them. Those within 0.3 eV can differ, since a flatter band nearby can outweigh that state.", "The rest of the states lies in shells that aren't named, such as most elements' outer s, or in no orbital, as between the atoms.", "These states are calculated without spin–orbit coupling, which would split In 5p.", "The remaining notes are on the crystal's structure and ground state.", "The gap in r²SCAN is typically 20 to 30% too narrow, by our tests."], "structure": {"cell": {"a": 5.63, "c": 10.083}, "sites": [["Be", "2a", 0, 0, 0], ["In", "4d", 0, 0.5, 0.25], ["S", "8i", 0.2306, 0.2306, 0.1046]], "relaxed_in": "r²SCAN", "starting_structure": "a calculated one, made by putting other elements into a structure from the Materials Project or the Crystallography Open Database and relaxing it with the learned potential PET-OMat"}, "values": {"filled_shells": {"In 5s": {"electrons_per_atom": 0.9, "centre_eV": -5.61, "lower_mark_eV": -12.2, "upper_mark_eV": -2.9}, "In 5p": {"electrons_per_atom": 1.5, "centre_eV": null, "lower_mark_eV": null, "upper_mark_eV": -1.2}, "S 3p": {"electrons_per_atom": 4.6, "centre_eV": -1.95, "lower_mark_eV": -4.6, "upper_mark_eV": -0.3}}, "shares_within_0.3_eV_of_the_valence_band_top_percent": {"S 3p": 94, "In 5p": 2, "the rest": 4}, "shares_within_0.3_eV_of_the_conduction_band_bottom_percent": {"In 5s": 47, "S 3p": 27, "In 5p": 3, "the rest": 23}, "shares_of_the_highest_filled_state_percent": {"S 3p": 94, "In 5p": 2, "the rest": 3}, "shares_of_the_lowest_empty_state_percent": {"In 5s": 51, "S 3p": 24, "the rest": 25}}, "ground_state": {"method": "r²SCAN", "program": "our DFT code", "energy_above_hull_meV_per_atom": 19, "magnetic_order": "none"}, "notes_on_the_results": {"notes": ["Part of In 5p lies far down, among the s bands, which pull its lower mark down to −12.1 eV, and can pull its centre too, which comes out at −4.82 eV, so neither is given as a value."]}, "run_times": {"this_property": ["Our DFT code, r²SCAN single point with density of states (7 atoms, 5×5×5 k-mesh, 11×11×11 k-mesh for the density of states): 5 s on 16 vCPUs (AMD EPYC)."]}}